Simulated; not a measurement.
{"formula": "Li5NiOF5", "space_group": "P4/mmm", "property": "refractive index and optical absorption", "method": {"name": "r²SCAN+U by independent particles, moved to HSE06's gap, without excitons, local fields, phonons or spin–orbit coupling", "program": "dft", "known_error": "We have no test on magnets, and in our tests on 54 other crystals with direct gaps over 1.2 eV, it missed the refractive index measured below the gap by 3% on average."}, "notes": ["In a magnet one shift for all transitions is crude, and those within an ion's own shell, which colour many such crystals, are missing.", "The onsets share the error of HSE06's gap. In our tests on 44 magnetic insulators of 3d metals, HSE06 missed the measured gap, mostly an edge of absorption, by 0.7 eV on average, and was usually too wide.", "The remaining notes are on the crystal's structure and ground state.", "In our tests on five chlorides and bromides, the gap in r²SCAN with a U was up to 1.5 eV too narrow. We have tested no fluoride, whose gap may be several eV too narrow.", "r²SCAN+U can choose the wrong magnetic order, or give one to a crystal that really has none."], "caution": "Some of these results are doubtful; see the notes after them.", "values": {"refractive_index_at_long_wavelengths": 1.54, "electronic_permittivity": 2.37, "refractive_index_at_589_nm": 1.56, "refractive_index_at_589_nm_by_polarisation": {"across c": 1.59, "along c": 1.49}, "birefringence_at_long_wavelengths": 0.084, "birefringence_at_589_nm": 0.096, "abbe_number": 48, "onset_of_direct_absorption_at_1_per_μm_eV": 5.0, "onset_above_band_gap_eV": 0.39, "onset_of_direct_absorption_at_10_per_μm_eV": 5.28, "direct_absorption_at_589_nm_per_μm": 0, "efficiency_of_an_ideal_solar_cell_0.5_μm_thick_by_direct_absorption_percent": 0.0}, "structure": {"cell": {"a": 2.862, "c": 12.144}, "sites": [["Li", "1a", 0, 0, 0], ["Li", "2g", 0, 0, 0.33], ["Li", "2h", 0.5, 0.5, 0.162], ["Ni", "1d", 0.5, 0.5, 0.5], ["O", "1b", 0, 0, 0.5], ["F", "1c", 0.5, 0.5, 0], ["F", "2g", 0, 0, 0.1631], ["F", "2h", 0.5, 0.5, 0.3244]], "relaxed_in": "r²SCAN+U (U = 2.4 eV on Ni)", "starting_structure": "a calculated one from the Materials Project"}, "ground_state": {"method": "r²SCAN+U", "program": "dft", "energy_above_hull_meV_per_atom": 37, "magnetic_order": "antiferromagnetic"}, "notes_on_the_results": {"notes": ["Every transition is moved up by 1.19 eV, which makes the least direct gap 4.67 eV, as in HSE06. The band gap in HSE06 is 4.61 eV, and without phonons nothing is absorbed between the two.", "The transition across r²SCAN+U's least direct gap is weak: its Kane energy 2|p|²/m is 0.12 eV, as a mean over polarisations (0.19 across c and 0.00 along c). The first transition at that point whose mean Kane energy is 1 eV or more lies 0.60 eV higher.", "Direct absorption that is under 1 per μm, but can still matter in a thick piece, begins at the least direct gap of 4.67 eV.", "Some polarisation reaches 1 per μm at 4.68 eV, and at 5.71 eV all of them do, a spread of 1.03 eV. By axis, it is first reached at 4.99 eV across c and 5.71 eV along c. In between, the strongest absorption falls back to 1.5 per μm, at 5.00 eV.", "Up to 12 eV, the mean ε₂, smoothed by 0.1 eV, has peaks of 1.6 at 5.8 eV, 0.50 at 7.2 eV, 0.82 at 9.2 eV and 0.88 at 10.8 eV.", "The order of its spins splits polarisations that the given structure makes alike, so the spread of the onsets is unsure, and the birefringence may owe something to that order."]}, "run_times": {"this_property": ["HSE06 single point with band energies (24 atoms, 30 k-points, bands at 8 k-points, spin-polarised): 34 s on 16 vCPUs (Intel Xeon).", "r²SCAN+U single point with independent-particle optics (24 atoms, 200 k-points, 137 bands, k·p interpolation between the k-points, spin-polarised): 49 s on 16 vCPUs (Intel Xeon).", "r²SCAN+U single point with independent-particle optics (24 atoms, 200 k-points, 1 k-point for the optics, 43 empty bands, spin-polarised): 74 s on 16 vCPUs (Intel Xeon).", "Together these used 42 vCPU-minutes."]}}